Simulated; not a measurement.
{"formula": "C7H6ClNO5", "space_group": "P-1", "property": "band gap", "method": {"name": "HSE06, without phonons or spin–orbit coupling, but for the values that name the coupling", "program": "dft", "known_error": ""}, "notes": ["HSE06's band edges were sought on its k-mesh, at points where the ground state's bands lie at or near their edges, and where its own levels pointed to a narrower gap. So a place that symmetry doesn't fix is usually taken from those bands, and is only rough.", "Coordinates of k are in the reciprocal axes of the conventional cell."], "values": {"band_gap_eV": 3.19, "gap_type": "indirect", "valence_top_at": "zone-boundary point k = (0.5, −0.5, 0)", "conduction_bottom_at": "zone-boundary point k = (0.5, 0, −0.5)", "least_direct_gap_eV": 3.28, "least_direct_gap_at": "near k = (−0.55, 0.37, 0.11)", "band_gap_with_spin_orbit_eV": 3.19}, "structure": {"cell": {"a": 7.098, "b": 7.848, "c": 8.328, "alpha": 116.76, "beta": 96.64, "gamma": 93.1}, "sites": [["C", "2i", 0.008, 0.0882, 0.3137], ["C", "2i", 0.0805, 0.4091, 0.6574], ["C", "2i", 0.0964, 0.7052, 0.4017], ["C", "2i", 0.1277, 0.8675, 0.5718], ["C", "2i", 0.1811, 0.205, 0.3775], ["C", "2i", 0.2225, 0.3626, 0.5485], ["C", "2i", 0.2559, 0.6593, 0.2928], ["H", "2i", 0.0185, 0.0343, 0.82], ["H", "2i", 0.2619, 0.9587, 0.6146], ["H", "2i", 0.3601, 0.4491, 0.5946], ["H", "2i", 0.3699, 0.3507, 0.9976], ["H", "2i", 0.3995, 0.1416, 0.9437], ["H", "2i", 0.4518, 0.7765, 0.2168], ["O", "2i", 0.2799, 0.0476, 0.0984], ["O", "2i", 0.297, 0.4959, 0.211], ["O", "2i", 0.3476, 0.812, 0.2985], ["O", "2i", 0.3899, 0.2318, 0.8936], ["O", "2i", 0.4918, 0.2363, 0.329], ["N", "2i", 0.328, 0.1606, 0.261], ["Cl", "2i", 0.1344, 0.6078, 0.8683]], "relaxed_in": "r²SCAN+rVV10", "starting_structure": "a measured one from the Crystallography Open Database"}, "ground_state": {"method": "r²SCAN+rVV10", "program": "dft", "energy_above_hull_meV_per_atom": 365, "band_gap_eV": 2.35, "magnetic_order": "none"}, "notes_on_the_results": {"notes": ["Spin–orbit coupling doesn't change the gap in r²SCAN on this structure, and so is taken not to change HSE06's.", "The remaining notes are on the crystal's structure and ground state.", "Its volume ends 6% smaller than in the measured structure from which it began. The calculation leaves out thermal and zero-point expansion."]}, "run_times": {"this_property": ["HSE06 single point with band energies (40 atoms, 36 k-points, bands at 7 k-points): 27 s on 32 vCPUs (AMD EPYC).", "r²SCAN single point, 2 runs (40 atoms): 7 s (36 k-points) and 13 s (120 k-points) on 16 vCPUs (AMD EPYC).", "r²SCAN single point with band energies, 3 runs (40 atoms, 36 k-points): from 12 s (bands at 30 k-points) to 20 s (bands at 118 k-points) on 16 vCPUs (AMD EPYC), summing to 49 s.", "r²SCAN+SOC single point with band energies (40 atoms, 36 k-points, with a search for the band edges over many further k-points): 24 s on 16 vCPUs (AMD EPYC).", "Together these used 39 vCPU-minutes.", "Of these, the runs added for a study of the band edges with spin–orbit coupling (methods run: r²SCAN, r²SCAN+SOC) used 25 vCPU-minutes.", "A calculation may also rest on runs that weren't added for it."]}}